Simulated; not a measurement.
{"formula": "PbCl3", "space_group": "Pmmn", "property": "electric field gradients and quadrupole couplings", "method": {"name": "r²SCAN+rVV10", "program": "dft", "known_error": "In our tests on 74 crystals, 83 quadrupole couplings of various elements lay typically 10% from the measured ones, and within 25% four times in five, though small ones can be far off."}, "notes": ["The gradients are for atoms at rest. Vzz is the tensor's principal value of largest size. A coupling is the size of eQVzz/h, for the isotope's tabulated quadrupole moment Q (Stone, IAEA, INDC(NDS)-0833, 2021). A site's number counts its element's sites in the structure's order.", "Spin–orbit coupling is left out, which can move the gradients at and beside Pb. In our tests it moved some heavy elements' by next to nothing, and Bi's in Bi₂Se₃ by over half.", "We haven't compared a gradient at Pb with measurement, so the known error doesn't cover it."], "caution": "Some of these results are doubtful; see the notes after them.", "structure": {"origin_choice": 2, "cell": {"a": 4.38, "b": 5.304, "c": 9.266}, "sites": [["Pb", "2a", 0.25, 0.25, 0.1795], ["Cl", "2b", 0.25, 0.75, 0.039], ["Cl", "4e", 0.25, 0.0044, 0.6561]], "relaxed_in": "r²SCAN+rVV10", "starting_structure": "a calculated one from the Alexandria database"}, "values": {"sites": {"Pb": {"Vzz_1e21_V_per_m2": 6.62, "asymmetry": 0.15}, "Cl1": {"Vzz_1e21_V_per_m2": -1.45, "asymmetry": 0.4, "Vzz_axis": "along a", "isotope": "35Cl", "quadrupole_coupling_size_MHz": 2.87, "highest_NQR_line_MHz": 1.47}, "Cl2": {"Vzz_1e21_V_per_m2": 24.8, "asymmetry": 0.21, "Vzz_axis": "along b (towards a neighbouring Cl)", "isotope": "35Cl", "quadrupole_coupling_size_MHz": 49.0, "highest_NQR_line_MHz": 24.7}}}, "ground_state": {"method": "r²SCAN+rVV10", "program": "dft", "energy_above_hull_meV_per_atom": 108, "magnetic_order": "none"}, "notes_on_the_results": {"notes": ["By Löwdin's projections, Cl1's p orbital along the axis of Vzz holds 1.84 electrons, and the two across it 1.81 each on average; Cl2's p orbital along the axis of Vzz holds 1.47 electrons, and the two across it 1.88 each on average. These counts move charge from anions to cations, so they compare only between sites with like neighbours, and to about 0.03 electron. In our tests such counts followed large changes of a gradient, but not always those of about 10%.", "At Pb, a coarser mesh of k-points may change the gradient by up to a quarter, or by 0.04 × 10²¹ V/m² where it is small.", "The remaining notes are on the crystal's structure and ground state.", "In our runs, under 1% of the halogen-rich crystals that began from a measured structure were metals without moments. So the real crystal may distort, split its valences or take moments, and have a gap, though HSE06 seldom opened one in such a metal's own structure."]}, "run_times": {"this_property": ["r²SCAN+rVV10 single point with electric field gradients, 2 runs (8 atoms): 17 s (1,848 k-points) and 17 s (880 k-points) on 16 vCPUs (Intel Xeon).", "r²SCAN+rVV10 single point (8 atoms, 392 k-points): 38 s on 4 vCPUs (Intel Xeon).", "Together these used 12 vCPU-minutes."]}}